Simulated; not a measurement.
{"series": "Sb on Si in 3C-SiC", "what_changes": "the dopant's concentration, and with it the shape of its ordered array", "about": "These values are gathered from the members' own records, and the series may have further members that aren't given here. A pair of members is compared in the methods that have both. The methods disagree on it if two put it in opposite orders, each by more than any stated margin, and it's otherwise too close to tell if one is within that margin. Signs are counted likewise. A percentage is null where the mean size is within the margin. Agreement between methods doesn't show that they're right.", "quantities": [{"quantity": "free electrons for each dopant, with holes negative", "methods_and_checks": ["Plane-wave PAW calculations in VASP 6.6.1 (our patched build) of ordered supercells with the undoped lattice, on r²SCAN's structures (with rVV10 in a layered host), with no spin–orbit coupling. Our own script unfolds their bands onto the host's."], "members": [{"member": "0.926% of the Si sites (4.5×10²⁰ cm⁻³)", "r²SCAN": 1.0, "TASK": 1.0, "LAK": 1.0}, {"member": "1.56% of the Si sites (7.6×10²⁰ cm⁻³)", "HSE06": 1.0, "r²SCAN": 1.0, "TASK": 1.0, "LAK": 1.0}, {"member": "3.12% of the Si sites (1.5×10²¹ cm⁻³)", "HSE06": 1.0, "r²SCAN": 1.0, "TASK": 1.0, "LAK": 1.0}, {"member": "3.7% of the Si sites (1.8×10²¹ cm⁻³)", "HSE06": 1.0, "r²SCAN": 1.0, "TASK": 1.0, "LAK": 1.0}, {"member": "6.25% of the Si sites (3.0×10²¹ cm⁻³)", "HSE06": 1.0, "r²SCAN": 1.0, "TASK": 1.0, "LAK": 1.0}], "agreement": {"margin": 0.15, "all methods": {"on_each_member's_sign": {"agree": 5, "disagree": 0}, "on_each_pair's_order": {"agree": 0, "disagree": 0, "too_close_to_tell": 10}}, "TASK against r²SCAN": {"on_each_member's_sign": {"agree": 5, "disagree": 0}, "on_each_pair's_order": {"agree": 0, "disagree": 0, "too_close_to_tell": 10}, "mean_difference": 0.0, "mean_absolute_difference_as_percent_of_the_mean_size": 0.0, "mean_absolute_difference_in_changes_between_members_as_percent_of_their_mean_size": null}, "LAK against r²SCAN": {"on_each_member's_sign": {"agree": 5, "disagree": 0}, "on_each_pair's_order": {"agree": 0, "disagree": 0, "too_close_to_tell": 10}, "mean_difference": 0.0, "mean_absolute_difference_as_percent_of_the_mean_size": 0.0, "mean_absolute_difference_in_changes_between_members_as_percent_of_their_mean_size": null}, "HSE06 against r²SCAN": {"on_each_member's_sign": {"agree": 4, "disagree": 0}, "on_each_pair's_order": {"agree": 0, "disagree": 0, "too_close_to_tell": 6}, "mean_difference": 0.0, "mean_absolute_difference_as_percent_of_the_mean_size": 0.0, "mean_absolute_difference_in_changes_between_members_as_percent_of_their_mean_size": null}}}, {"quantity": "the change in the gap between the host's band edges, at the undoped lattice, in eV", "methods_and_checks": ["Plane-wave PAW calculations in VASP 6.6.1 (our patched build) of ordered supercells with the undoped lattice, on r²SCAN's structures (with rVV10 in a layered host), with no spin–orbit coupling. Our own script unfolds their bands onto the host's. None of these functionals has the carriers' dynamical screening, which narrows a real doped crystal's gap, and only the hybrid has part of their exchange. The gap's narrowing by carriers missed our check: for Si in β-Ga₂O₃ and Zn in GaAs, HSE06 gave only about 12% of that inferred from measurements, and the meta-GGAs about 5%. For 11 isovalent dopants in tetrahedral hosts and In₂O₃, HSE06's change of gap, with the lattice free, always had the measured sign, and a median error of 0.02 eV, or 18% (15 to 34% in the meta-GGAs). It missed our check on the differences between one host's dopants. The array's shape matters. For 147 dopants in two shapes of cell, scaled to one concentration, r²SCAN's change of gap differed by a median of 0.012 eV (28% of it), and for one in ten by over 0.04 eV, or more than its own size. The edges are the host's own, at Γ and at X, and each is the mean of any states that the dopant splits, at one k-point of the cell. Its own states, a split-off one or another valley may lie further into the gap."], "members": [{"member": "0.926% of the Si sites (4.5×10²⁰ cm⁻³)", "r²SCAN": -0.012, "TASK": -0.022, "LAK": -0.027}, {"member": "1.56% of the Si sites (7.6×10²⁰ cm⁻³)", "HSE06": -0.042, "r²SCAN": -0.015, "TASK": -0.03, "LAK": -0.038}, {"member": "3.12% of the Si sites (1.5×10²¹ cm⁻³)", "HSE06": -0.06, "r²SCAN": -0.02, "TASK": -0.05, "LAK": -0.067}, {"member": "3.7% of the Si sites (1.8×10²¹ cm⁻³)", "HSE06": -0.094, "r²SCAN": -0.033, "TASK": -0.068, "LAK": -0.086}, {"member": "6.25% of the Si sites (3.0×10²¹ cm⁻³)", "HSE06": -0.116, "r²SCAN": -0.032, "TASK": -0.089, "LAK": -0.124}], "agreement": {"margin": 0.01, "all methods": {"on_each_member's_sign": {"agree": 5, "disagree": 0}, "on_each_pair's_order": {"agree": 6, "disagree": 0, "too_close_to_tell": 4}}, "TASK against r²SCAN": {"on_each_member's_sign": {"agree": 5, "disagree": 0}, "on_each_pair's_order": {"agree": 6, "disagree": 0, "too_close_to_tell": 4}, "mean_difference": -0.0294, "mean_absolute_difference_as_percent_of_the_mean_size": 131.2, "mean_absolute_difference_in_changes_between_members_as_percent_of_their_mean_size": 193.2}, "LAK against r²SCAN": {"on_each_member's_sign": {"agree": 5, "disagree": 0}, "on_each_pair's_order": {"agree": 6, "disagree": 0, "too_close_to_tell": 4}, "mean_difference": -0.046, "mean_absolute_difference_as_percent_of_the_mean_size": 205.4, "mean_absolute_difference_in_changes_between_members_as_percent_of_their_mean_size": 311.9}, "HSE06 against r²SCAN": {"on_each_member's_sign": {"agree": 4, "disagree": 0}, "on_each_pair's_order": {"agree": 4, "disagree": 0, "too_close_to_tell": 2}, "mean_difference": -0.053, "mean_absolute_difference_as_percent_of_the_mean_size": 212.0, "mean_absolute_difference_in_changes_between_members_as_percent_of_their_mean_size": 290.9}}}, {"quantity": "the change in the gap once the lattice is free, in eV", "methods_and_checks": ["Plane-wave PAW calculations in VASP 6.6.1 (our patched build) of ordered supercells with the undoped lattice, on r²SCAN's structures (with rVV10 in a layered host), with no spin–orbit coupling. Our own script unfolds their bands onto the host's. None of these functionals has the carriers' dynamical screening, which narrows a real doped crystal's gap, and only the hybrid has part of their exchange. The gap's narrowing by carriers missed our check: for Si in β-Ga₂O₃ and Zn in GaAs, HSE06 gave only about 12% of that inferred from measurements, and the meta-GGAs about 5%. For 11 isovalent dopants in tetrahedral hosts and In₂O₃, HSE06's change of gap, with the lattice free, always had the measured sign, and a median error of 0.02 eV, or 18% (15 to 34% in the meta-GGAs). It missed our check on the differences between one host's dopants. The array's shape matters. For 147 dopants in two shapes of cell, scaled to one concentration, r²SCAN's change of gap differed by a median of 0.012 eV (28% of it), and for one in ten by over 0.04 eV, or more than its own size. The edges are the host's own, at Γ and at X, and each is the mean of any states that the dopant splits, at one k-point of the cell. Its own states, a split-off one or another valley may lie further into the gap. To that is added the undoped host's change of gap, in r²SCAN, under the strain that would free the doped cell."], "members": [{"member": "0.926% of the Si sites (4.5×10²⁰ cm⁻³)", "r²SCAN": -0.01, "TASK": -0.019, "LAK": -0.024}, {"member": "1.56% of the Si sites (7.6×10²⁰ cm⁻³)", "HSE06": -0.038, "r²SCAN": -0.011, "TASK": -0.026, "LAK": -0.034}, {"member": "3.12% of the Si sites (1.5×10²¹ cm⁻³)", "HSE06": -0.052, "r²SCAN": -0.012, "TASK": -0.042, "LAK": -0.058}, {"member": "3.7% of the Si sites (1.8×10²¹ cm⁻³)", "HSE06": -0.084, "r²SCAN": -0.022, "TASK": -0.058, "LAK": -0.075}, {"member": "6.25% of the Si sites (3.0×10²¹ cm⁻³)", "HSE06": -0.098, "r²SCAN": -0.014, "TASK": -0.071, "LAK": -0.107}], "agreement": {"margin": 0.01, "all methods": {"on_each_member's_sign": {"agree": 4, "disagree": 0, "too_close_to_tell": 1}, "on_each_pair's_order": {"agree": 2, "disagree": 0, "too_close_to_tell": 8}}, "TASK against r²SCAN": {"on_each_member's_sign": {"agree": 4, "disagree": 0, "too_close_to_tell": 1}, "on_each_pair's_order": {"agree": 2, "disagree": 0, "too_close_to_tell": 8}, "mean_difference": -0.0294, "mean_absolute_difference_as_percent_of_the_mean_size": 213.0, "mean_absolute_difference_in_changes_between_members_as_percent_of_their_mean_size": null}, "LAK against r²SCAN": {"on_each_member's_sign": {"agree": 4, "disagree": 0, "too_close_to_tell": 1}, "on_each_pair's_order": {"agree": 2, "disagree": 0, "too_close_to_tell": 8}, "mean_difference": -0.0458, "mean_absolute_difference_as_percent_of_the_mean_size": 331.9, "mean_absolute_difference_in_changes_between_members_as_percent_of_their_mean_size": null}, "HSE06 against r²SCAN": {"on_each_member's_sign": {"agree": 4, "disagree": 0}, "on_each_pair's_order": {"agree": 1, "disagree": 0, "too_close_to_tell": 5}, "mean_difference": -0.0532, "mean_absolute_difference_as_percent_of_the_mean_size": 361.0, "mean_absolute_difference_in_changes_between_members_as_percent_of_their_mean_size": null}}}, {"quantity": "the Fermi level's depth into the conduction band, in eV", "methods_and_checks": ["Plane-wave PAW calculations in VASP 6.6.1 (our patched build) of ordered supercells with the undoped lattice, on r²SCAN's structures (with rVV10 in a layered host), with no spin–orbit coupling. Our own script unfolds their bands onto the host's. The rise of the absorption edge, or of the Fermi level over the valence edge, missed our check: for 10 donors in oxides and GaN, HSE06's was always above the measured one, by a median of 0.24 eV, or 82%, and the meta-GGAs' by 0.23 to 0.29 eV. It had the right order in 39 of the 41 pairs of one lab's samples that differ by over 0.05 eV. Between two shapes of cell, for 120 donors and acceptors in r²SCAN, the dopant's effect on the Fermi level differed by a median of 0.006 eV (2% of its depth), and for one in ten by over 0.04 eV (9%). Its effect on the mass differed by under 4% of the mass for nine in ten."], "members": [{"member": "0.926% of the Si sites (4.5×10²⁰ cm⁻³)", "r²SCAN": 0.302, "TASK": 0.322, "LAK": 0.293}, {"member": "1.56% of the Si sites (7.6×10²⁰ cm⁻³)", "HSE06": 0.431, "r²SCAN": 0.417, "TASK": 0.447, "LAK": 0.407}, {"member": "3.12% of the Si sites (1.5×10²¹ cm⁻³)", "HSE06": 0.659, "r²SCAN": 0.635, "TASK": 0.681, "LAK": 0.623}, {"member": "3.7% of the Si sites (1.8×10²¹ cm⁻³)", "HSE06": 0.741, "r²SCAN": 0.707, "TASK": 0.759, "LAK": 0.695}, {"member": "6.25% of the Si sites (3.0×10²¹ cm⁻³)", "HSE06": 0.991, "r²SCAN": 0.935, "TASK": 1.01, "LAK": 0.93}], "agreement": {"margin": 0.03, "all methods": {"on_each_member's_sign": {"agree": 5, "disagree": 0}, "on_each_pair's_order": {"agree": 10, "disagree": 0}}, "TASK against r²SCAN": {"on_each_member's_sign": {"agree": 5, "disagree": 0}, "on_each_pair's_order": {"agree": 10, "disagree": 0}, "mean_difference": 0.0446, "mean_absolute_difference_as_percent_of_the_mean_size": 7.4, "mean_absolute_difference_in_changes_between_members_as_percent_of_their_mean_size": 8.5}, "LAK against r²SCAN": {"on_each_member's_sign": {"agree": 5, "disagree": 0}, "on_each_pair's_order": {"agree": 10, "disagree": 0}, "mean_difference": -0.0096, "mean_absolute_difference_as_percent_of_the_mean_size": 1.6, "mean_absolute_difference_in_changes_between_members_as_percent_of_their_mean_size": 1.1}, "HSE06 against r²SCAN": {"on_each_member's_sign": {"agree": 4, "disagree": 0}, "on_each_pair's_order": {"agree": 6, "disagree": 0}, "mean_difference": 0.032, "mean_absolute_difference_as_percent_of_the_mean_size": 4.8, "mean_absolute_difference_in_changes_between_members_as_percent_of_their_mean_size": 8.4}}}, {"quantity": "the electrons' optical mass, in free electron masses", "methods_and_checks": ["Plane-wave PAW calculations in VASP 6.6.1 (our patched build) of ordered supercells with the undoped lattice, on r²SCAN's structures (with rVV10 in a layered host), with no spin–orbit coupling. Our own script unfolds their bands onto the host's. The masses missed our check against measured plasma energies: for 10 pairs of host and dopant, HSE06's median error was 32%, and the meta-GGAs' 19 to 34%. In HSE06, Mo in In₂O₃ got no mass, and counts as a miss. P in Ge was within 1%, Sn in In₂O₃ about 10% too light, C in GaAs 45% too heavy, and Nb in SrTiO₃ 65% too light. Two labs' masses for Al in ZnO themselves differ by a factor of 1.8. Between two shapes of cell, for 120 donors and acceptors in r²SCAN, the dopant's effect on the Fermi level differed by a median of 0.006 eV (2% of its depth), and for one in ten by over 0.04 eV (9%). Its effect on the mass differed by under 4% of the mass for nine in ten."], "members": [{"member": "0.926% of the Si sites (4.5×10²⁰ cm⁻³)", "r²SCAN": 0.327, "TASK": 0.308, "LAK": 0.336}, {"member": "1.56% of the Si sites (7.6×10²⁰ cm⁻³)", "HSE06": 0.333, "r²SCAN": 0.344, "TASK": 0.322, "LAK": 0.352}, {"member": "3.12% of the Si sites (1.5×10²¹ cm⁻³)", "HSE06": 0.36, "r²SCAN": 0.374, "TASK": 0.349, "LAK": 0.379}, {"member": "3.7% of the Si sites (1.8×10²¹ cm⁻³)", "HSE06": 0.364, "r²SCAN": 0.382, "TASK": 0.356, "LAK": 0.386}, {"member": "6.25% of the Si sites (3.0×10²¹ cm⁻³)", "HSE06": 0.397, "r²SCAN": 0.417, "TASK": 0.388, "LAK": 0.418}], "agreement": {"margin": 0.03, "all methods": {"on_each_member's_sign": {"agree": 5, "disagree": 0}, "on_each_pair's_order": {"agree": 7, "disagree": 0, "too_close_to_tell": 3}}, "TASK against r²SCAN": {"on_each_member's_sign": {"agree": 5, "disagree": 0}, "on_each_pair's_order": {"agree": 7, "disagree": 0, "too_close_to_tell": 3}, "mean_difference": -0.0242, "mean_absolute_difference_as_percent_of_the_mean_size": 6.6, "mean_absolute_difference_in_changes_between_members_as_percent_of_their_mean_size": 11.0}, "LAK against r²SCAN": {"on_each_member's_sign": {"agree": 5, "disagree": 0}, "on_each_pair's_order": {"agree": 7, "disagree": 0, "too_close_to_tell": 3}, "mean_difference": 0.0054, "mean_absolute_difference_as_percent_of_the_mean_size": 1.5, "mean_absolute_difference_in_changes_between_members_as_percent_of_their_mean_size": 9.2}, "HSE06 against r²SCAN": {"on_each_member's_sign": {"agree": 4, "disagree": 0}, "on_each_pair's_order": {"agree": 4, "disagree": 0, "too_close_to_tell": 2}, "mean_difference": -0.0157, "mean_absolute_difference_as_percent_of_the_mean_size": 4.2, "mean_absolute_difference_in_changes_between_members_as_percent_of_their_mean_size": 13.7}}}, {"quantity": "the electrons' optical mass over that of the undoped host's rigid bands with as many, less one, in %", "methods_and_checks": ["Plane-wave PAW calculations in VASP 6.6.1 (our patched build) of ordered supercells with the undoped lattice, on r²SCAN's structures (with rVV10 in a layered host), with no spin–orbit coupling. Our own script unfolds their bands onto the host's. Between two shapes of cell, for 120 donors and acceptors in r²SCAN, the dopant's effect on the Fermi level differed by a median of 0.006 eV (2% of its depth), and for one in ten by over 0.04 eV (9%). Its effect on the mass differed by under 4% of the mass for nine in ten."], "members": [{"member": "0.926% of the Si sites (4.5×10²⁰ cm⁻³)", "r²SCAN": 0.0, "TASK": 0.0, "LAK": 0.0}, {"member": "1.56% of the Si sites (7.6×10²⁰ cm⁻³)", "HSE06": 0.0, "r²SCAN": 1.0, "TASK": 0.0, "LAK": 0.0}, {"member": "3.12% of the Si sites (1.5×10²¹ cm⁻³)", "HSE06": 0.0, "r²SCAN": 1.0, "TASK": 0.0, "LAK": 0.0}, {"member": "3.7% of the Si sites (1.8×10²¹ cm⁻³)", "HSE06": -2.0, "r²SCAN": 1.0, "TASK": 0.0, "LAK": 0.0}, {"member": "6.25% of the Si sites (3.0×10²¹ cm⁻³)", "HSE06": -1.0, "r²SCAN": 1.0, "TASK": 1.0, "LAK": 0.0}], "agreement": {"margin": 8.0, "all methods": {"on_each_member's_sign": {"agree": 0, "disagree": 0, "too_close_to_tell": 5}, "on_each_pair's_order": {"agree": 0, "disagree": 0, "too_close_to_tell": 10}}, "TASK against r²SCAN": {"on_each_member's_sign": {"agree": 0, "disagree": 0, "too_close_to_tell": 5}, "on_each_pair's_order": {"agree": 0, "disagree": 0, "too_close_to_tell": 10}, "mean_difference": -0.6, "mean_absolute_difference_as_percent_of_the_mean_size": null, "mean_absolute_difference_in_changes_between_members_as_percent_of_their_mean_size": null}, "LAK against r²SCAN": {"on_each_member's_sign": {"agree": 0, "disagree": 0, "too_close_to_tell": 5}, "on_each_pair's_order": {"agree": 0, "disagree": 0, "too_close_to_tell": 10}, "mean_difference": -0.8, "mean_absolute_difference_as_percent_of_the_mean_size": null, "mean_absolute_difference_in_changes_between_members_as_percent_of_their_mean_size": null}, "HSE06 against r²SCAN": {"on_each_member's_sign": {"agree": 0, "disagree": 0, "too_close_to_tell": 4}, "on_each_pair's_order": {"agree": 0, "disagree": 0, "too_close_to_tell": 6}, "mean_difference": -1.75, "mean_absolute_difference_as_percent_of_the_mean_size": null, "mean_absolute_difference_in_changes_between_members_as_percent_of_their_mean_size": null}}}, {"quantity": "the lattice's mean linear strain over the dopants' density, in Å³", "methods_and_checks": ["r²SCAN in VASP 6.6.1 (our patched build): the stress of an ordered supercell, relaxed at the undoped lattice, over the host's stiffness. Against measured lattices, for 17 dopants in Si, Ge, diamond, GaAs, GaSb and two oxides, the median error in the strain over the dopants' density was 0.25 Å³, or 9%, with every sign right, which passed our check. In those oxides, Nb's in SrTiO₃ was 1% too large, and Sn's in In₂O₃ 37% too small. It has no layered host."], "members": [{"member": "0.926% of the Si sites (4.5×10²⁰ cm⁻³)", "r²SCAN": 2.85}, {"member": "1.56% of the Si sites (7.6×10²⁰ cm⁻³)", "r²SCAN": 2.9}, {"member": "3.12% of the Si sites (1.5×10²¹ cm⁻³)", "r²SCAN": 2.94}, {"member": "3.7% of the Si sites (1.8×10²¹ cm⁻³)", "r²SCAN": 3.0}, {"member": "6.25% of the Si sites (3.0×10²¹ cm⁻³)", "r²SCAN": 2.98}]}]}